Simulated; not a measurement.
{"formula": "Ba2CaWN4", "space_group": "Fddd", "property": "surface energy and band edges", "of": {"face": "(0 0 1)", "termination": "Ba, with Ca at 0.41 Å beneath it as cut"}, "method": {"name": "r²SCAN on a slab, with HSE06 for the band edges that are marked so", "program": "dft", "known_error": "In our tests on ten faces, ionisation energies were on average 0.4 eV off in HSE06 and 0.8 in r²SCAN, and up to 1.1 and 1.7 too low (MgO), and seven faces' affinities 0.3 and 0.4 eV off on average, and up to 0.9 and 1.2; the surface energy is untested."}, "notes": ["The band edges are the crystal's own, and leave out the face's states in the gap.", "The cut breaks 18.4 Ba–N (2.89 to 3.21 Å) and 6.1 Ca–N (2.43 Å) bonds per nm², for the two new faces together.", "The slab is bare and stoichiometric. A learned potential (PET-OMat) chose its cut and starting positions, from which r²SCAN relaxed it, with its middle held. A reconstruction may have been missed.", "The values leave out spin–orbit coupling.", "The remaining notes are on the crystal's structure and ground state.", "A real form can lie above another if it is made at high pressure or temperature. DFT can also misrank two forms, as r²SCAN puts rutile above anatase, and hcp Co above bcc.", "The gap in r²SCAN is typically 20 to 30% too narrow, by our tests."], "caution": "Some of these results are doubtful; see the notes after them.", "values": {"surface_energy_J_per_m2": 0.93, "ionisation_energy_eV": 2.78, "electron_affinity_eV": 0.49, "ionisation_energy_hse06_eV": 3.14, "electron_affinity_hse06_eV": 0.27, "gap_at_face_eV": 1.63, "empty_surface_states_below_conduction_bottom_eV": 0.66, "tensile_surface_stress_averaged_over_directions_N_per_m": 0.2, "outer_atoms_move_out_from_slab_middle_A": {"Ba": -0.48}}, "structure": {"origin_choice": 2, "cell": {"a": 10.842, "b": 11.998, "c": 17.967}, "sites": [["Ba", "16e", 0.3049, 0.125, 0.125], ["Ba", "16g", 0.125, 0.125, 0.5133], ["Ca", "16g", 0.125, 0.125, 0.2859], ["W", "16f", 0.125, 0.3825, 0.125], ["N", "32h", 0.0147, 0.0261, 0.3828], ["N", "32h", 0.1163, 0.2919, 0.2093]], "relaxed_in": "r²SCAN", "starting_structure": "a measured one from the Crystallography Open Database", "slab": {"atoms": 96, "thickness_A": 26.9, "surface_cell": {"a": 8.09, "b": 8.09, "gamma": 95.8}}}, "ground_state": {"method": "r²SCAN", "program": "dft", "energy_above_hull_meV_per_atom": 12, "magnetic_order": "none"}, "notes_on_the_results": {"notes": ["The lowest of the face's empty states lies only 1.15 eV under the vacuum level, and so may reach well outside the face.", "Another cut of this face gives 0.91 J/m².", "The remaining notes are on the crystal's structure and ground state.", "The crystal lies 12 meV per atom above another structure of this formula, one built by analogy with a form of Ba₂CaMoN₄, in space group Pbca."]}, "run_times": {"this_property": ["The learned potential PET-OMat, first guess at the structure, which DFT may not use (32 atoms): 14 s on 4 vCPUs (AMD EPYC).", "The learned potential PET-OMat, screening and relaxations of candidate slabs, 3 runs (at most 128 atoms): from 3.9 min (1 face) to 24 min (13 faces) on 16 vCPUs (AMD EPYC), summing to 34 min.", "r²SCAN relaxation in a fixed cell, 7 runs (4 k-points, cell with vacuum): from 22 s (64 atoms, 6 steps) to 2.8 min (96 atoms, 13 steps) on 16 vCPUs (AMD EPYC), summing to 8.8 min.", "r²SCAN single point, 10 runs (cell with vacuum): from 16 s (64 atoms, 4 k-points) to 95 s (160 atoms, 4 k-points) on 16 vCPUs (AMD EPYC), summing to 6.5 min.", "r²SCAN single point, 3 runs (32 atoms): from 20 s (3×3×3 k-mesh) to 27 s (24 k-points) on 4 vCPUs (AMD EPYC), summing to 73 s.", "r²SCAN single point with band energies, 3 runs (cell with vacuum): from 1.9 min (96 atoms, 9 k-points, bands at 20 k-points) to 3.7 min (160 atoms, 4 k-points, bands at 12 k-points) on 16 vCPUs (AMD EPYC), summing to 7.8 min.", "r²SCAN single point with band energies, 2 runs (32 atoms, bands at 1 k-point): 17 s (16 k-points) and 19 s (3×3×3 k-mesh) on 4 vCPUs (AMD EPYC).", "HSE06 single point with band energies (32 atoms, 3×3×3 k-mesh, bands at 2 k-points): 39 s on 32 vCPUs (AMD EPYC).", "HSE06 single point, 3 runs (4 k-points, cell with vacuum): from 89 s (64 atoms) to 5.0 min (96 atoms) on 16 vCPUs (AMD EPYC), summing to 8.5 min.", "Together these used 18 vCPU-hours.", "These runs were for 4 cuts of its faces together."]}}